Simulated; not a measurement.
{"formula": "CaNiSi2O6", "space_group": "C2/c", "property": "surface energy and band edges", "of": {"face": "(1 1 0)", "termination": "O (out of SiO2), with SiO (out of SiO2) at 1.53 Å and O at 1.80 Å beneath it as cut"}, "method": {"name": "r²SCAN+U (U = 2.4 eV on Ni) on a slab, with HSE06 for the band edges that are marked so", "program": "dft", "known_error": "Magnets with a gap are untested, and on ten faces of other crystals ionisation energies were on average 0.8 eV too low in r²SCAN and 0.4 eV off in HSE06, and up to 1.7 and 1.1 too low. No slab in those tests had a U."}, "notes": ["The slab was started in the crystal's magnetic order, and no other was tried at the face.", "The band edges are the crystal's own, and leave out the face's states in the gap.", "The moments are sizes, for each element's outermost atoms, however deep those lie. Each is within a sphere whose radius is about 0.4 of its atom's shortest bond, so a change in that bond at the face changes the value by that alone.", "The cut isn't flat, but goes round some atoms.", "The cut breaks 17.7 Ca–O (2.33 to 2.72 Å) and 5.9 Ni–O (2.06 Å) bonds per nm², for the two new faces together.", "With a U, the d or f electrons at a face may have several states, and no other was sought.", "The slab is bare and stoichiometric. A learned potential (PET-OMat) chose its cut and starting positions, from which r²SCAN+U relaxed it, with its middle held. A reconstruction may have been missed.", "The remaining notes are on the crystal's structure and ground state.", "In our tests on oxides of divalent Mn or Ni, the gap in r²SCAN with a U was mostly too narrow, by up to 1.8 eV.", "r²SCAN+U can choose the wrong magnetic order, or give one to a crystal that really has none."], "structure": {"cell": {"a": 9.762, "b": 8.891, "c": 5.24, "beta": 105.93}, "sites": [["Ca", "4e", 0, 0.2023, 0.25], ["Ni", "4e", 0, 0.5908, 0.25], ["Si", "8f", 0.2128, 0.0931, 0.7718], ["O", "8f", 0.1161, 0.413, 0.1431], ["O", "8f", 0.1395, 0.2511, 0.6799], ["O", "8f", 0.1485, 0.0186, 0.0064]], "relaxed_in": "r²SCAN+U (U = 2.4 eV on Ni)", "starting_structure": "a measured one from the Crystallography Open Database", "slab": {"atoms": 120, "thickness_A": 19.4, "surface_cell": {"a": 5.24, "b": 13.18, "gamma": 101.2}}}, "values": {"surface_energy_J_per_m2": 1.09, "ionisation_energy_eV": 7.97, "electron_affinity_eV": 3.27, "ionisation_energy_hse06_eV": 8.74, "electron_affinity_hse06_eV": 2.76, "gap_at_face_eV": 2.9, "filled_surface_states_above_valence_top_eV": 0.61, "empty_surface_states_below_conduction_bottom_eV": 1.2, "tensile_surface_stress_averaged_over_directions_N_per_m": 2.2, "outer_atoms_move_out_from_slab_middle_A": {"O": -0.39}, "moment_within_spheres_of_topmost_atoms_μB": {"Ni": 1.67}, "their_moment_within_spheres_in_the_crystal_μB": {"Ni": 1.73}}, "ground_state": {"method": "r²SCAN+U", "program": "dft", "energy_above_hull_meV_per_atom": 0, "magnetic_order": "antiferromagnetic"}, "notes_on_the_results": {"notes": ["Another cut of this face gives 1.07 J/m²."]}, "run_times": {"this_property": ["The learned potential PET-OMat, first guess at the structure, which DFT may not use (40 atoms): 10 s on 4 vCPUs (Intel Xeon).", "The learned potential PET-OMat, screening and relaxations of candidate slabs, 5 runs: from 8 s (at most 96 atoms) to 20 min (at most 200 atoms, 11 faces) on 16 vCPUs (Intel Xeon), summing to 29 min.", "r²SCAN+U relaxation in a fixed cell, 8 runs (spin-polarised, cell with vacuum): from 76 s (80 atoms, 8 k-points, 6 steps) to 3.2 min (120 atoms, 8 k-points, 5 steps) on 16 vCPUs (AMD EPYC), summing to 18 min.", "r²SCAN+U single point, 14 runs (spin-polarised): from 12 s (40 atoms, 32 k-points) to 2.1 min (120 atoms, 8 k-points, cell with vacuum) on 16 vCPUs (AMD EPYC), summing to 14 min.", "r²SCAN+U single point with band energies, 5 runs (spin-polarised): from 11 s (40 atoms, 16 k-points, bands at 1 k-point) to 6.3 min (120 atoms, 12 k-points, bands at 22 k-points, cell with vacuum) on 16 vCPUs (AMD EPYC), summing to 17 min.", "HSE06 single point with band energies (40 atoms, 16 k-points, bands at 3 k-points, spin-polarised): 51 s on 16 vCPUs (AMD EPYC).", "HSE06 single point, 2 runs (80 atoms, 3 k-points, spin-polarised, cell with vacuum): 74 to 81 min each on 16 vCPUs (AMD EPYC).", "HSE06 single point, unfinished (80 atoms, 6 k-points, spin-polarised, cell with vacuum): 7.5 h on 16 vCPUs (AMD EPYC).", "Together these used 182 vCPU-hours.", "These runs were for 5 cuts of its faces together."]}}